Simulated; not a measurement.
{"formula": "V5Te4", "space_group": "C2/m", "property": "surface energy and work function", "of": {"face": "(0 0 1)", "termination": "Te, with V at 0.40 Å beneath it as cut"}, "method": {"name": "r²SCAN on a slab", "program": "dft", "known_error": "In our r²SCAN tests on four faces of Fe and Ni, work functions were 0.25 to 1.0 eV too low, and Fe's mean surface energy matched measurement; other magnets' are untested."}, "notes": ["The slab was started in the crystal's magnetic order, and no other was tried at the face.", "The surface stress is rough: in our test on one face of a metal, it went from 0.8 to 1.9 N/m with the mesh and the thickness.", "The moments are sizes, for each element's outermost atoms, however deep those lie. Each is within a sphere whose radius is about 0.4 of its atom's shortest bond, so a change in that bond at the face changes the value by that alone.", "The cut breaks 7.2 V–Te (2.81 Å) bonds per nm², for the two new faces together.", "The slab is bare and stoichiometric. A learned potential (PET-OMat) chose its cut and starting positions, from which r²SCAN relaxed it. A reconstruction may have been missed, and no other thickness was tried.", "The values leave out spin–orbit coupling.", "The remaining notes are on the crystal's structure and ground state.", "r²SCAN can give a metal moments that are too large, or that the real one lacks, and can choose the wrong order.", "r²SCAN's large moments on V made several metals' volumes over 5% too large in our tests."], "caution": "Some of these results are doubtful; see the notes after them.", "values": {"surface_energy_J_per_m2": 0.34, "work_function_eV": null, "tensile_surface_stress_averaged_over_directions_N_per_m": 0.2, "outer_atoms_move_out_from_slab_middle_A": {"Te": 0.03}, "moment_within_spheres_of_topmost_atoms_μB": {"V": 2.29}, "their_moment_within_spheres_in_the_crystal_μB": {"V": 2.25}}, "structure": {"cell": {"a": 13.619, "b": 4.086, "c": 9.483, "beta": 131.37}, "sites": [["V", "2a", 0, 0, 0], ["V", "4i", 0.3179, 0, 0.7072], ["V", "4i", 0.4165, 0, 0.0709], ["Te", "4i", 0.0662, 0, 0.3487], ["Te", "4i", 0.2642, 0, 0.1874]], "relaxed_in": "r²SCAN", "starting_structure": "a calculated one from the Materials Project", "slab": {"atoms": 36, "thickness_A": 14.2, "surface_cell": {"a": 4.09, "b": 13.62, "gamma": 90.0}}}, "ground_state": {"method": "r²SCAN", "program": "dft", "energy_above_hull_meV_per_atom": 8, "magnetic_order": "antiferromagnetic"}, "notes_on_the_results": {"notes": ["The crystal has next to no gap, but the slab has one of 0.60 eV, and its Fermi level is taken at the middle of that. So its levels are unreliable, and aren't given as values.", "The atoms of so soft a crystal can stay where the learned potential left them, with forces under the limit, so the outer atoms' moves are unsure.", "The remaining notes are on the crystal's structure and ground state.", "The crystal's relaxation began in space group I4/m with 9 atoms in the primitive cell, and didn't keep that symmetry.", "The ground state's bands, in r²SCAN, touch or overlap only slightly, and that functional can close a real gap."]}, "run_times": {"this_property": ["The learned potential PET-OMat, first guess at the structure, which DFT may not use (18 atoms): 9 s on 4 vCPUs (Intel Xeon).", "The learned potential PET-OMat, screening and relaxations of candidate slabs, 3 runs (at most 96 atoms): from 34 s (1 face) to 3.3 min (16 faces) on 16 vCPUs (Intel Xeon), summing to 4.8 min.", "r²SCAN relaxation in a fixed cell, 3 runs (36 atoms, spin-polarised, cell with vacuum, 4 steps): from 4.2 min (27 k-points) to 29 min (36 k-points) on 16 vCPUs, summing to 40 min.", "r²SCAN single point, 6 runs (spin-polarised): from 2.6 min (18 atoms, 560 k-points) to 15 min (36 atoms, 84 k-points, cell with vacuum) on 16 vCPUs, summing to 40 min.", "r²SCAN single point with band energies, 3 runs (36 atoms, bands at 21 k-points, spin-polarised, cell with vacuum): from 7.0 min (56 k-points) to 16 min (84 k-points) on 16 vCPUs, summing to 34 min.", "Together these used 32 vCPU-hours.", "These runs were for 3 cuts of its faces together."]}}